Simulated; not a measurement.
{"material": "Au(111) on B-ended NbB₂(0001) (aluminium diboride structure)", "family": "metal films on borides", "design": {"metal": "Au(111)", "substrate": "NbB2(0001):B"}, "interface": "Au(111) on B-ended NbB₂(0001) (aluminium diboride structure)", "metal_structure": "fcc", "model": "A clean film on a clean face, at 0 K. It is strained to a common cell with at least six of its atoms to a layer, and never to a smaller one or a multiple of that, even where the two lattices match, so it usually meets the face at many different sites. The work of adhesion is the work to part them, or twice the metal's surface energy if that is less. The contact angle follows from it by the Young–Dupré equation.", "method": "r²SCAN+rVV10 with PAW at 450 eV, in the DFT code. The learned potential PET-MAD searched for the face's reconstruction and the film's placing, and DFT relaxed the lowest that it found, with the ceramic's lower half held and the film's outer layers rigid. There is no dipole correction. The metal's surface energy is for the film's own strain, by r²SCAN+rVV10, with its own PAW datasets and a smooth cutoff centred on 420 eV. The crystal was strained in the plane as the film is, and its planes' spacing was relaxed. A slab of eight such planes, with one cell in the plane and so no room to reconstruct, was relaxed, and counted from that crystal. With no strain that method gives 1.21 J/m², against 1.22 at 450 eV in the DFT code. Each material's crystal, the ceramic's surface energy and an insulator's band edges were calculated once beforehand, and aren't among this design's timed runs. The crystals and edges are from the DFT code, and a surface energy whose method isn't given above is from the DFT code.", "check_against_measurements": {"summary": "The work of adhesion was compared with published wetting, mostly read at second hand (Samsonov 1973, Passerone 2006 and 2007, and others). Nearly all is of liquid drops, whose works were divided by 0.78, the median ratio of the liquids' measured tensions to the calculated surface energies. On 18 pairs, changes were 1.21 J/m² off, against 1.36 for predicting none. All 18 were calculated to wet fully, though 13 were measured at over 90°, perhaps on oxidised faces. Each value is then twice the metal's surface energy, whatever the substrate. With one disputed pair, Cu on TiB₂, the method is no better than predicting no change. The height is unchecked. Those pairs are all on TiB₂, ZrB₂ and HfB₂, so the other borides are unchecked, as are films of Sb, Bi and compounds.", "properties": {"work of adhesion": {"bar": "missed, with an error in a change of 1.21 J/m² where at most 0.45 was allowed, and 55% of signs right where 80% were needed", "least_change_taken_as_resolved": "1.3 J/m²"}}}, "caution": "Some of these results are doubtful; see the notes after them.", "work_of_adhesion_J_per_m2": 2.42, "work_to_part_J_per_m2": 2.42, "work_to_part_before_sides_relax_J_per_m2": 2.54, "work_to_part_by_PET_MAD_J_per_m2": 1.6, "given_back_as_sides_relax_J_per_m2": {"film": 0.1, "ceramic": 0.02}, "contact_angle_degrees": 35, "metal_surface_energy_J_per_m2": 1.33, "ceramic_surface_energy_mean_of_both_faces_J_per_m2": 3.32, "first_layer_above_highest_ceramic_atom_angstrom": 2.13, "first_layer_to_nearest_ceramic_atom": {"Au–B": {"least_angstrom": 2.26, "mean_angstrom": 2.33, "film_atoms": 13, "film_atoms_near_the_least": 12, "near_means_within_angstrom": 0.35}, "Au–Nb": {"least_angstrom": 4.02, "mean_angstrom": 4.05, "film_atoms": 13, "film_atoms_near_the_least": 13, "near_means_within_angstrom": 0.35}}, "in_the_top_angstrom_of_a_cell_of_the_bare_face": "2 B", "area_angstrom2": 99.9, "film_principal_strains": [0.0272, 0.0272], "angle_as_laid_between_film_shortest_in_plane_bond_and_face_shortest_repeat_degrees": 16.1, "k_mesh": [3, 3, 1], "structure_relaxed_by_PET_MAD": {"cell_angstrom": [[-9.299, 5.369, 0.0], [-9.299, -5.369, 0.0], [0.0, 0.0, 28.394]], "elements": ["B", "B", "B", "B", "B", "B", "B", "B", "B", "B", "B", "B", "B", "B", "B", "B", "B", "B", "B", "B", "B", "B", "B", "B", "Nb", "Nb", "Nb", "Nb", "Nb", "Nb", "Nb", "Nb", "Nb", "Nb", "Nb", "Nb", "B", "B", "B", "B", "B", "B", "B", "B", "B", "B", "B", "B", "B", "B", "B", "B", "B", "B", "B", "B", "B", "B", "B", "B", "Nb", "Nb", "Nb", "Nb", "Nb", "Nb", "Nb", "Nb", "Nb", "Nb", "Nb", "Nb", "B", "B", "B", "B", "B", "B", "B", "B", "B", "B", "B", "B", "B", "B", "B", "B", "B", "B", "B", "B", "B", "B", "B", "B", "Nb", "Nb", "Nb", "Nb", "Nb", "Nb", "Nb", "Nb", "Nb", "Nb", "Nb", "Nb", "Au", "Au", "Au", "Au", "Au", "Au", "Au", "Au", "Au", "Au", "Au", "Au", "Au", "Au", "Au", "Au", "Au", "Au", "Au", "Au", "Au", "Au", "Au", "Au", "Au", "Au", "Au", "Au", "Au", "Au", "Au", "Au", "Au", "Au", "Au", "Au", "Au", "Au", "Au", "Au", "Au", "Au", "Au", "Au", "Au", "Au", "Au", "Au", "Au", "Au", "Au", "Au"], "positions_angstrom": [[-15.502, -1.779, 13.656], [-12.392, -1.78, 13.665], [-10.862, 0.892, 13.665], [-10.839, -4.48, 13.645], [-9.31, -1.802, 13.656], [-7.769, 0.897, 13.691], [-7.759, -4.483, 13.645], [-6.194, -1.811, 13.696], [-4.636, 0.908, 13.695], [-13.941, 0.881, 13.667], [-3.087, -1.796, 13.657], [-9.299, 3.587, 13.643], [-13.942, -0.89, 13.64], [-10.86, -0.893, 13.638], [-9.309, 1.791, 13.654], [-9.308, -3.593, 13.674], [-7.766, -0.913, 13.702], [-6.207, 1.809, 13.702], [-6.198, -3.592, 13.659], [-4.628, -0.902, 13.705], [-12.392, -3.574, 13.658], [-12.397, 1.776, 13.641], [-1.536, -0.898, 13.674], [-17.056, -0.883, 13.674], [-15.499, 0.001, 12.014], [-12.4, -0.0, 11.99], [-10.849, 2.685, 12.013], [-10.849, -2.687, 12.013], [-9.296, -0.011, 12.026], [-7.755, 2.678, 12.024], [-7.74, -2.687, 12.026], [-6.199, -0.0, 12.062], [-13.959, -2.683, 12.026], [-4.644, -2.676, 12.027], [-3.103, 0.008, 12.026], [-9.299, -5.369, 11.991], [-6.201, 3.578, 10.339], [-12.401, -1.793, 10.334], [-10.846, 0.894, 10.334], [-1.553, 0.894, 10.332], [-9.298, -1.79, 10.34], [-7.747, 0.893, 10.352], [-7.748, -4.472, 10.332], [-6.2, -1.786, 10.353], [-4.653, 0.893, 10.352], [-13.951, 0.898, 10.334], [-3.101, -1.788, 10.339], [-9.299, 3.577, 10.332], [-13.951, -0.898, 10.332], [-10.847, -0.897, 10.332], [-9.299, 1.787, 10.339], [-9.298, -3.578, 10.333], [-7.747, -0.894, 10.352], [-6.2, 1.786, 10.352], [-6.199, -3.578, 10.339], [-4.653, -0.894, 10.352], [-3.102, 1.788, 10.339], [-12.4, 1.791, 10.332], [-1.553, -0.895, 10.334], [-7.749, 4.471, 10.334], [-15.499, 0.0, 8.665], [-12.399, 0.0, 8.665], [-10.849, 2.684, 8.665], [-10.849, -2.684, 8.665], [-9.299, -0.0, 8.665], [-7.749, 2.684, 8.665], [-7.749, -2.684, 8.665], [-6.199, 0.0, 8.665], [-4.65, 2.684, 8.665], [-4.65, -2.684, 8.665], [-3.1, 0.0, 8.665], [0.0, 0.0, 8.665], [-6.2, 3.579, 6.991], [-12.399, -1.79, 6.991], [-10.85, 0.895, 6.991], [-1.55, 0.895, 6.991], [-9.3, -1.79, 6.991], [-7.75, 0.895, 6.991], [-7.75, -4.474, 6.991], [-6.2, -1.79, 6.991], [-4.65, 0.895, 6.991], [-13.949, 0.895, 6.991], [-3.1, -1.79, 6.991], [-9.3, 3.579, 6.991], [-13.948, -0.894, 6.991], [-10.848, -0.894, 6.991], [-9.298, 1.79, 6.991], [-9.298, -3.579, 6.991], [-7.749, -0.894, 6.991], [-6.199, 1.79, 6.991], [-6.199, -3.579, 6.991], [-4.649, -0.894, 6.991], [-12.398, -3.579, 6.991], [-12.398, 1.79, 6.991], [-1.549, -0.894, 6.991], [-17.048, -0.894, 6.991], [-15.498, 0.0, 5.5], [-12.399, 0.0, 5.5], [-10.849, 2.685, 5.5], [-10.849, -2.684, 5.5], [-9.299, 0.0, 5.5], [-7.749, 2.685, 5.5], [-7.749, -2.684, 5.5], [-6.199, 0.0, 5.5], [-13.949, -2.684, 5.5], [-4.65, -2.684, 5.5], [-3.1, 0.0, 5.5], [-9.299, -5.369, 5.5], [-11.672, 1.477, 15.79], [-15.286, 2.503, 15.79], [-8.612, -1.619, 15.79], [-16.946, 0.173, 15.807], [-11.455, -1.368, 15.79], [-10.263, -4.043, 15.807], [-9.956, 3.858, 15.803], [-14.029, -0.135, 15.79], [-13.116, -3.771, 15.793], [-3.572, -1.295, 15.795], [-15.678, -2.47, 15.793], [-6.186, -0.015, 16.041], [-8.762, 1.258, 15.782], [-11.433, 3.255, 18.16], [-5.006, -1.338, 18.224], [-7.912, -0.392, 18.226], [-7.207, -3.349, 18.208], [-10.706, 0.393, 18.156], [-10.02, -2.483, 18.161], [-18.586, -0.024, 18.202], [-13.58, 1.223, 18.162], [-12.866, -1.685, 18.156], [-12.099, -4.62, 18.205], [-15.698, -0.84, 18.16], [-5.64, 1.658, 18.224], [-8.55, 2.522, 18.208], [-1.656, -0.443, 20.527], [-4.517, 0.383, 20.527], [-7.379, 1.209, 20.527], [-6.663, -1.682, 20.527], [-10.24, 2.035, 20.527], [-9.525, -0.856, 20.527], [-8.809, -3.747, 20.527], [-13.101, 2.861, 20.527], [-12.386, -0.03, 20.527], [-11.671, -2.921, 20.527], [-15.247, 0.796, 20.527], [-14.532, -2.095, 20.527], [-17.393, -1.269, 20.527], [-11.909, 1.622, 22.894], [-14.77, 2.448, 22.894], [-8.332, -2.095, 22.894], [-16.916, 0.383, 22.894], [-11.194, -1.269, 22.894], [-10.478, -4.16, 22.894], [-9.763, 3.687, 22.894], [-14.055, -0.443, 22.894], [-13.34, -3.334, 22.894], [-3.325, -0.856, 22.894], [-16.201, -2.508, 22.894], [-6.186, -0.03, 22.894], [-9.048, 0.796, 22.894]]}, "structure_relaxed_by_DFT": {"cell_angstrom": [[-9.299, 5.369, 0.0], [-9.299, -5.369, 0.0], [0.0, 0.0, 28.394]], "elements": ["B", "B", "B", "B", "B", "B", "B", "B", "B", "B", "B", "B", "B", "B", "B", "B", "B", "B", "B", "B", "B", "B", "B", "B", "Nb", "Nb", "Nb", "Nb", "Nb", "Nb", "Nb", "Nb", "Nb", "Nb", "Nb", "Nb", "B", "B", "B", "B", "B", "B", "B", "B", "B", "B", "B", "B", "B", "B", "B", "B", "B", "B", "B", "B", "B", "B", "B", "B", "Nb", "Nb", "Nb", "Nb", "Nb", "Nb", "Nb", "Nb", "Nb", "Nb", "Nb", "Nb", "B", "B", "B", "B", "B", "B", "B", "B", "B", "B", "B", "B", "B", "B", "B", "B", "B", "B", "B", "B", "B", "B", "B", "B", "Nb", "Nb", "Nb", "Nb", "Nb", "Nb", "Nb", "Nb", "Nb", "Nb", "Nb", "Nb", "Au", "Au", "Au", "Au", "Au", "Au", "Au", "Au", "Au", "Au", "Au", "Au", "Au", "Au", "Au", "Au", "Au", "Au", "Au", "Au", "Au", "Au", "Au", "Au", "Au", "Au", "Au", "Au", "Au", "Au", "Au", "Au", "Au", "Au", "Au", "Au", "Au", "Au", "Au", "Au", "Au", "Au", "Au", "Au", "Au", "Au", "Au", "Au", "Au", "Au", "Au", "Au"], "positions_angstrom": [[-15.506, -1.783, 13.633], [-12.389, -1.776, 13.634], [-10.866, 0.894, 13.634], [-10.836, -4.48, 13.622], [-9.301, -1.801, 13.632], [-7.77, 0.893, 13.661], [-7.759, -4.484, 13.622], [-6.187, -1.808, 13.663], [-4.639, 0.913, 13.662], [-13.939, 0.878, 13.635], [-3.089, -1.787, 13.633], [-9.301, 3.592, 13.621], [-13.94, -0.885, 13.617], [-10.861, -0.894, 13.617], [-9.306, 1.785, 13.63], [-9.309, -3.596, 13.645], [-7.761, -0.915, 13.67], [-6.209, 1.809, 13.669], [-6.191, -3.584, 13.63], [-4.626, -0.897, 13.671], [-12.398, -3.572, 13.63], [-12.393, 1.777, 13.618], [-1.531, -0.897, 13.644], [-17.056, -0.879, 13.644], [-15.499, 0.0, 11.978], [-12.398, -0.001, 11.949], [-10.848, 2.685, 11.978], [-10.848, -2.687, 11.978], [-9.301, -0.013, 11.993], [-7.758, 2.681, 11.992], [-7.741, -2.691, 11.992], [-6.199, -0.0, 12.04], [-13.957, -2.677, 11.993], [-4.638, -2.68, 11.993], [-3.098, 0.009, 11.992], [-9.298, -5.37, 11.948], [-6.2, 3.575, 10.334], [-12.4, -1.793, 10.33], [-10.845, 0.895, 10.33], [-1.552, 0.895, 10.328], [-9.295, -1.789, 10.334], [-7.745, 0.891, 10.347], [-7.747, -4.472, 10.328], [-6.199, -1.785, 10.347], [-4.654, 0.892, 10.347], [-13.95, 0.898, 10.33], [-3.102, -1.787, 10.334], [-9.298, 3.576, 10.327], [-13.951, -0.897, 10.326], [-10.846, -0.896, 10.326], [-9.295, 1.787, 10.334], [-9.297, -3.577, 10.33], [-7.744, -0.893, 10.346], [-6.2, 1.784, 10.346], [-6.199, -3.575, 10.334], [-4.653, -0.892, 10.346], [-3.104, 1.787, 10.334], [-12.399, 1.793, 10.326], [-1.553, -0.895, 10.33], [-7.748, 4.471, 10.33], [-15.499, 0.0, 8.665], [-12.399, 0.0, 8.665], [-10.849, 2.684, 8.665], [-10.849, -2.684, 8.665], [-9.299, 0.0, 8.665], [-7.749, 2.684, 8.665], [-7.749, -2.684, 8.665], [-6.199, 0.0, 8.665], [-4.65, 2.684, 8.665], [-4.65, -2.684, 8.665], [-3.1, 0.0, 8.665], [0.0, 0.0, 8.665], [-6.2, 3.579, 6.991], [-12.399, -1.79, 6.991], [-10.85, 0.895, 6.991], [-1.55, 0.895, 6.991], [-9.3, -1.79, 6.991], [-7.75, 0.895, 6.991], [-7.75, -4.474, 6.991], [-6.2, -1.79, 6.991], [-4.65, 0.895, 6.991], [-13.949, 0.895, 6.991], [-3.1, -1.79, 6.991], [-9.3, 3.579, 6.991], [-13.948, -0.894, 6.991], [-10.848, -0.894, 6.991], [-9.298, 1.79, 6.991], [-9.298, -3.579, 6.991], [-7.749, -0.894, 6.991], [-6.199, 1.79, 6.991], [-6.199, -3.579, 6.991], [-4.649, -0.894, 6.991], [-12.398, -3.579, 6.991], [-12.398, 1.79, 6.991], [-1.549, -0.894, 6.991], [-17.048, -0.894, 6.991], [-15.498, 0.0, 5.5], [-12.399, 0.0, 5.5], [-10.849, 2.685, 5.5], [-10.849, -2.684, 5.5], [-9.299, 0.0, 5.5], [-7.749, 2.685, 5.5], [-7.749, -2.684, 5.5], [-6.199, 0.0, 5.5], [-13.949, -2.684, 5.5], [-4.65, -2.684, 5.5], [-3.1, 0.0, 5.5], [-9.299, -5.369, 5.5], [-11.679, 1.479, 15.777], [-15.304, 2.51, 15.769], [-8.63, -1.626, 15.78], [-16.957, 0.194, 15.798], [-11.466, -1.369, 15.776], [-10.289, -4.062, 15.798], [-9.935, 3.841, 15.799], [-14.041, -0.132, 15.776], [-13.12, -3.783, 15.771], [-3.573, -1.303, 15.782], [-15.68, -2.465, 15.78], [-6.192, -0.014, 16.06], [-8.757, 1.251, 15.768], [-11.442, 3.25, 18.109], [-5.006, -1.351, 18.184], [-7.936, -0.381, 18.184], [-7.222, -3.344, 18.151], [-10.712, 0.382, 18.103], [-10.034, -2.472, 18.109], [-18.591, -0.018, 18.147], [-13.575, 1.233, 18.108], [-12.882, -1.674, 18.105], [-12.096, -4.62, 18.149], [-15.695, -0.83, 18.108], [-5.633, 1.674, 18.184], [-8.554, 2.537, 18.152], [-1.66, -0.435, 20.429], [-4.521, 0.391, 20.429], [-7.382, 1.217, 20.429], [-6.667, -1.674, 20.429], [-10.243, 2.043, 20.429], [-9.528, -0.848, 20.429], [-8.813, -3.739, 20.429], [-13.105, 2.869, 20.429], [-12.389, -0.022, 20.429], [-11.674, -2.913, 20.429], [-15.251, 0.804, 20.429], [-14.535, -2.087, 20.429], [-17.396, -1.261, 20.429], [-11.912, 1.63, 22.797], [-14.774, 2.456, 22.797], [-8.336, -2.087, 22.797], [-16.92, 0.391, 22.797], [-11.197, -1.261, 22.797], [-10.482, -4.152, 22.797], [-9.766, 3.695, 22.797], [-14.058, -0.435, 22.797], [-13.343, -3.326, 22.797], [-3.329, -0.848, 22.797], [-16.204, -2.5, 22.797], [-6.19, -0.022, 22.797], [-9.051, 0.804, 22.797]]}, "notes_on_the_results": {"warnings": ["To fit the cell, the film's area is enlarged by over 5%. The metal's surface energy is that strained film's. The comparison with measurements used unstrained ones, so it doesn't test this one.", "The work to part, the contact angle and any cap on the work of adhesion are the strained film's too. A thick film or a drop would shed the strain, and its values would need a less strained cell."]}, "run_times": ["search of a film's placings with PET-MAD (160 atoms): 86 s on 16 vCPUs (AMD EPYC).", "r²SCAN+rVV10 relaxation of a slab, 5 runs (52 to 160 atoms): 42 to 407 s each on 16 vCPUs (AMD EPYC).", "r²SCAN+rVV10 relaxation of a metal's crystal and slab, 2 runs (8 atoms): 27 to 31 s each on 16 vCPUs (Intel Xeon)."]}